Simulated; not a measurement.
{"formula": "C12H12BIN8Pb", "space_group": "P-1", "property": "Bader charges", "method": {"name": "r²SCAN+rVV10, with Bader's analysis of the density", "program": "our DFT code", "known_error": "In our tests on over 100 crystals, our DFT code's and VASP's mean charges of an element differed by 0.01 e in the median, and by about 0.3 e at most, in perchlorates, where our DFT code's match a calculation with all the electrons."}, "notes": ["Sites are numbered by element in the order of the structure's list, and are given only where an element's atoms differ by 0.05 e or more.", "A Bader charge is not an oxidation state: in a salt it's usually smaller, and in an alloy it also counts how the atoms share the space.", "Our own script averages the atoms' charges, and gives any maximum of the density on a bond between two like atoms of a non-metal or metalloid to those atoms.", "The values leave out spin–orbit coupling.", "The remaining notes are on the crystal's structure and ground state.", "Without spin–orbit coupling, the gap in r²SCAN+rVV10 of a halide of Tl or Pb is typically about 10% too narrow.", "With spin–orbit coupling a gap in r²SCAN+rVV10 is usually too narrow, so it needn't be nearer the real one than the gap without."], "caution": "The crystal's structure or ground state is in some doubt; see the notes after the results.", "structure": {"cell": {"a": 8.449, "b": 10.052, "c": 10.88, "alpha": 101.67, "beta": 105.27, "gamma": 103.9}, "sites": [["Pb", "2i", 0.0492, 0.1689, 0.1417], ["B", "2i", 0.2737, 0.3553, 0.7285], ["C", "2i", 0.0309, 0.7536, 0.4529], ["C", "2i", 0.0918, 0.7974, 0.5883], ["C", "2i", 0.1485, 0.1101, 0.7649], ["C", "2i", 0.1651, 0.5742, 0.7655], ["C", "2i", 0.157, 0.6046, 0.9649], ["C", "2i", 0.1868, 0.2848, 0.4718], ["C", "2i", 0.2063, 0.4854, 0.9345], ["C", "2i", 0.286, 0.5456, 0.2937], ["C", "2i", 0.3461, 0.1167, 0.9403], ["C", "2i", 0.4027, 0.2384, 0.9062], ["C", "2i", 0.434, 0.6471, 0.3058], ["C", "2i", 0.4558, 0.4336, 0.2396], ["N", "2i", 0.0465, 0.228, 0.3657], ["N", "2i", 0.1321, 0.6598, 0.8585], ["N", "2i", 0.1471, 0.2983, 0.5849], ["N", "2i", 0.1859, 0.0369, 0.8508], ["N", "2i", 0.212, 0.467, 0.8069], ["N", "2i", 0.2761, 0.2336, 0.7936], ["N", "2i", 0.3007, 0.412, 0.2519], ["N", "2i", 0.4575, 0.4252, 0.7293], ["H", "2i", 0.0303, 0.076, 0.6822], ["H", "2i", 0.0982, 0.7588, 0.3816], ["H", "2i", 0.1551, 0.5857, 0.6674], ["H", "2i", 0.1407, 0.6548, 0.0562], ["H", "2i", 0.2232, 0.8459, 0.6543], ["H", "2i", 0.1706, 0.5593, 0.3116], ["H", "2i", 0.2384, 0.4141, 0.9918], ["H", "2i", 0.3167, 0.3154, 0.4689], ["H", "2i", 0.4082, 0.081, 1.0218], ["H", "2i", 0.4697, 0.7623, 0.3338], ["H", "2i", 0.4923, 0.6505, 0.7915], ["H", "2i", 0.5221, 0.3249, 0.9487], ["I", "2i", 0.3179, 0.0094, 0.2563]], "relaxed_in": "r²SCAN+rVV10", "starting_structure": "a measured one from the Crystallography Open Database"}, "values": {"mean_charges_e": {"Pb": 1.27, "B": 2.32, "C": 0.61, "N": -1.44, "H": 0.11, "I": -0.68}, "charges_of_unlike_sites_e": {"C1": 0.34, "C2": 0.41, "C3": 1.06, "C4": 1.04, "C5": 0.43, "C6": 1.08, "C7": 0.34, "C8": 0.42, "C9": 0.41, "C10": 0.33, "C11": 0.35, "C12": 1.05, "N1": -1.33, "N2": -1.31, "N3": -1.56, "N4": -1.33, "N5": -1.56, "N6": -1.57, "N7": -1.32, "N8": -1.57, "H1": 0.13, "H2": 0.11, "H3": 0.11, "H4": 0.1, "H5": 0.12, "H6": 0.08, "H7": 0.11, "H8": 0.14, "H9": 0.11, "H10": 0.13, "H11": 0.12, "H12": 0.11}, "mean_basin_volumes_Å3": {"Pb": 26.5, "B": 1.4, "C": 10.2, "N": 13.2, "H": 6.3, "I": 59.3}}, "ground_state": {"method": "r²SCAN+rVV10", "program": "our DFT code", "energy_above_hull_meV_per_atom": 168, "magnetic_order": "none"}, "notes_on_the_results": {"notes": ["The basins leave out 6% of the cell, where the density is under 0.001 electrons per bohr³.", "The remaining notes are on the crystal's structure and ground state.", "The ground state's band edges weren't searched for again with spin–orbit coupling, so its gap with that may be too wide."]}, "run_times": {"this_property": ["Our DFT code, r²SCAN+rVV10 single point with Bader charges (70 atoms, 60 k-points): 66 s on 16 vCPUs (AMD EPYC)."]}}